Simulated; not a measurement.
{"formula": "Sc2Au4ZnSn", "space_group": "R-3m", "property": "plasma frequency and Fermi velocity", "method": {"name": "r²SCAN", "program": "The DFT code and BoltzTraP2 26.3.1", "known_error": "In our tests on 28 metals, its plasma frequencies missed the measured ones by 13% in the median and were mostly too high, most of all in the magnets Fe and FeSn, at 1.7 and 2.6 times the measured."}, "notes": ["BoltzTraP2 interpolated the bands from 1030 irreducible k-points. The sums over the Fermi surface are at 300 K, without spin–orbit coupling. The plasma frequency is Drude's, unscreened. All electrons are taken to have one mean free path λ, which isn't calculated. Correlations that make electrons heavier are left out."], "structure": {"cell": {"a": 4.693, "c": 23.228}, "sites": [["Sc", "6c", 0, 0, 0.2483], ["Au", "6c", 0, 0, 0.1164], ["Au", "6c", 0, 0, 0.3675], ["Zn", "3a", 0, 0, 0], ["Sn", "3b", 0, 0, 0.5]], "relaxed_in": "r²SCAN", "starting_structure": "a calculated one from the Alexandria database"}, "values": {"plasma_frequency_eV": 4.81, "rms_fermi_velocity_1e5_m_per_s": 6.15, "resistivity_times_mean_free_path_1e-16_ohm_m2": 14.1, "lowest_plasma_frequency_eV": 4.75, "highest_plasma_frequency_eV": 4.94, "resistivity_times_mean_free_path_along_best_axis_1e-16_ohm_m2": 13.3, "resistivity_times_mean_free_path_along_worst_axis_1e-16_ohm_m2": 14.5}, "ground_state": {"method": "r²SCAN", "program": "dft", "energy_above_hull_meV_per_atom": 81, "magnetic_order": "none"}, "notes_on_the_results": {"notes": ["The plasma frequency is 4.75 eV in the ab plane and 4.94 along c, with a root mean square of 4.81. On their own k-mesh, these sums have 0.43 states per eV and atom at the Fermi level.", "The resistivity times λ is 14.5 × 10⁻¹⁶ Ω m² in the ab plane and 13.3 along c, with a harmonic mean of 14.1."]}, "run_times": {"this_property": ["r²SCAN single point with band energies, 2 runs (8 atoms, 338 k-points): 18 s (bands at 58 k-points) and 27 s (bands at 144 k-points) on 4 vCPUs (AMD EPYC).", "r²SCAN single point with band energies, 5 runs (8 atoms, 338 k-points): from 12 s (bands at 320 k-points) to 24 s (bands at 1,030 k-points) on 16 vCPUs (AMD EPYC), summing to 84 s.", "BoltzTraP2, band interpolation and Boltzmann transport, 4 runs (8 atoms, 7 bands): from 7 s (58 irreducible k-points) to 14 s (1,030 irreducible k-points) on 4 vCPUs (AMD EPYC), summing to 36 s.", "Together these used 28 vCPU-minutes."]}}